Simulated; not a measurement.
{"formula": "Cr2F7", "space_group": "Imma", "property": "band gap and magnetic moments under pressure", "method": {"name": "r²SCAN+U (U = 1 eV on Cr), from cells of slightly less and more volume with the shape and atoms relaxed, at 0 K", "program": "dft", "known_error": "In our tests of r²SCAN on nine mostly stiff crystals without moments, the gap's dE/d ln V was on average 1.0 eV from the measured one and its dE/dP 7 meV per GPa, though a soft crystal's error per GPa can be many times that, and those tests say nothing of a magnet's slopes."}, "notes": ["The remaining notes are on the crystal's structure and ground state.", "In our tests on five chlorides and bromides, the gap in r²SCAN with a U was up to 1.5 eV too narrow. We have tested no fluoride, whose gap may be several eV too narrow.", "r²SCAN+U can choose the wrong magnetic order, or give one to a crystal that really has none."], "caution": "Some of these results are doubtful; see the notes after them.", "structure": {"cell": {"a": 7.162, "b": 10.532, "c": 6.381}, "sites": [["Cr", "4a", 0, 0, 0], ["Cr", "4c", 0.25, 0.25, 0.25], ["F", "4e", 0, 0.25, 0.3508], ["F", "8h", 0, 0.0372, 0.7345], ["F", "16j", 0.1863, 0.1235, 0.047]], "relaxed_in": "r²SCAN+U (U = 1 eV on Cr)", "starting_structure": "a guess, made by putting other elements into another crystal's structure, and relaxing or resizing it with learned potentials"}, "values": {"gap_slope_with_pressure_meV_per_GPa": 4.1, "gap_slope_with_log_volume_eV": -0.07, "least_direct_gap_slope_with_log_volume_eV": -0.07, "log_moment_slope_with_log_volume": 0.02, "hydrostatic_bulk_modulus_GPa": 17.8}, "ground_state": {"method": "r²SCAN+U", "program": "dft", "energy_above_hull_meV_per_atom": 26, "band_gap_eV": 1.02, "magnetic_order": "antiferromagnetic"}, "notes_on_the_results": {"notes": ["With 2% less and more volume (steps of 0.02 in ln V), and the shape and atoms relaxed, in the same magnetic order, the pressure changes by +0.41 and −0.30 GPa, which is a bulk modulus of 17.8 GPa. Each 1% of volume changes a by 0.04%, b by −0.13% and c by 1.08%.", "The r²SCAN+U gap changes by +2 meV when squeezed and by −1 meV when stretched, so dE/d ln V is −0.07 eV and dE/dP is 4.1 meV per GPa.", "The gap stays direct, so the least direct gap has nearly the same slope.", "The integral of the spin density's size, which is 0.58 μB per atom, changes by −0.03% when squeezed and by +0.03% when stretched, so d ln m/d ln V is 0.02.", "A slope of under 1 eV in the volume is within the method's error, so even its sign is unsure.", "The remaining notes are on the crystal's structure and ground state.", "Another structure of this formula, one built by analogy with a form of Mn₂F₇, in space group P2_1, lies 19 meV per atom below the crystal."]}, "run_times": {"this_property": ["r²SCAN+U relaxation in a fixed cell, 7 runs (36 atoms, 90 k-points, spin-polarised): from 75 s (1 step) to 3.7 min (7 steps) on 16 vCPUs (AMD EPYC), summing to 16 min.", "r²SCAN+U single point with band energies, 3 runs (36 atoms, 90 k-points, bands at 40 k-points, spin-polarised): 72 to 97 s each on 16 vCPUs (AMD EPYC), summing to 4.3 min.", "Together these used 5.5 vCPU-hours."]}}